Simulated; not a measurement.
{"formula": "LiPbP3O9", "space_group": "P-1", "property": "refractive index and optical absorption", "method": {"name": "r²SCAN with spin–orbit coupling, by independent particles, with the shift that would give HSE06's gap without the coupling, and without excitons, local fields or phonons", "program": "dft", "known_error": "In our tests it missed 15 measured gaps of compounds of Tl, Pb or Bi by 0.4 eV on average, mostly too low, and eight refractive indices were 4% too high."}, "notes": ["Each transition is smeared by 0.1 eV, which limits how well an onset is placed.", "The remaining notes are on the crystal's structure and ground state.", "The gap in r²SCAN is typically 20 to 30% too narrow, by our tests.", "With spin–orbit coupling a gap in r²SCAN is usually too narrow, so it needn't be nearer the real one than the gap without."], "values": {"refractive_index_at_long_wavelengths": 1.72, "electronic_permittivity": 2.95, "refractive_index_at_589_nm": 1.74, "refractive_index_at_589_nm_by_polarisation": {"at 54° from c": 1.72, "at 37° from a": 1.74, "at 46° from b": 1.76}, "birefringence_at_long_wavelengths": 0.043, "birefringence_at_589_nm": 0.045, "abbe_number": 46, "onset_of_direct_absorption_at_1_per_μm_eV": 5.72, "onset_above_band_gap_eV": 0.09, "onset_of_direct_absorption_at_10_per_μm_eV": 5.86, "direct_absorption_at_589_nm_per_μm": 0, "efficiency_of_an_ideal_solar_cell_0.5_μm_thick_by_direct_absorption_percent": 0.0}, "structure": {"cell": {"a": 6.793, "b": 7.267, "c": 7.432, "alpha": 83.64, "beta": 79.53, "gamma": 82.07}, "sites": [["Li", "2i", 0.04, 0.1739, 0.1724], ["Pb", "2i", 0.4754, 0.7699, 0.8476], ["P", "2i", 0.0857, 0.6132, 0.2163], ["P", "2i", 0.2664, 0.842, 0.4395], ["P", "2i", 0.3489, 0.2808, 0.7719], ["O", "2i", 0.1262, 0.7464, 0.0491], ["O", "2i", 0.1415, 0.4098, 0.2027], ["O", "2i", 0.1494, 0.3517, 0.6924], ["O", "2i", 0.18, 0.6675, 0.3829], ["O", "2i", 0.2047, 0.8498, 0.6417], ["O", "2i", 0.233, 0.0095, 0.3103], ["O", "2i", 0.3243, 0.1138, 0.908], ["O", "2i", 0.4332, 0.4334, 0.8417], ["O", "2i", 0.4922, 0.2255, 0.5839]], "relaxed_in": "r²SCAN", "starting_structure": "a measured one from the Crystallography Open Database"}, "ground_state": {"method": "r²SCAN", "program": "dft", "energy_above_hull_meV_per_atom": 1, "magnetic_order": "none"}, "notes_on_the_results": {"notes": ["Every transition is moved up by 0.86 eV, which without the coupling would make the least direct gap 6.35 eV, as in HSE06. The coupling narrows r²SCAN's least direct gap by 0.62 eV, to 4.86 eV, which the shift makes 5.72 eV. It narrows r²SCAN's band gap by 0.48 eV, and the same change turns the 6.11 eV in HSE06 into 5.63 eV.", "The polarisations' onsets lie close together: their spread, from where one reaches 1 per μm to where all do, is 0.03 eV.", "Up to 13 eV, the mean ε₂, smoothed, has peaks of 2.1 at 6.2 eV, 2.8 at 7.7 eV, 2.4 at 8.5 eV and 3.1 at 11.5 eV.", "Without the coupling, by the same functional and shift, absorption would reach 1 per μm at 6.35 eV, which is 0.24 eV above its band gap of 6.11 eV; the spread between polarisations would be 0.48 eV; the index at 589 nm would be 1.73; the Abbe number would be 52.4; a film's efficiency would be 0.0%."]}, "run_times": {"this_property": ["r²SCAN single point (28 atoms, 36 k-points): 8 s on 16 vCPUs (AMD EPYC).", "HSE06 single point with band energies (28 atoms, 16 k-points, bands at 2 k-points): 31 s on 16 vCPUs (AMD EPYC).", "r²SCAN+SOC single point with band energies (28 atoms, 36 k-points, with a search for the band edges over many further k-points): 29 s on 16 vCPUs (AMD EPYC).", "r²SCAN+SOC single point with independent-particle optics (28 atoms, 48 k-points, 384-point k-mesh for the optics, 158 empty bands): 2.3 h on 16 vCPUs (AMD EPYC).", "r²SCAN single point with independent-particle optics, 2 runs (28 atoms, 48 k-points, 79 empty bands): 2.7 min (384-point k-mesh for the optics) and 4.0 min on 16 vCPUs (AMD EPYC).", "Together these used 39 vCPU-hours."]}}